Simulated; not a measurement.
{"formula": "Ge3Sb2O9", "space_group": "P6_3/m", "property": "lattice thermal conductivity", "of": {"temperature_K": 300}, "method": {"name": "the phonons' Boltzmann equation by relaxation times, with three-phonon and isotope scattering, and wave-like tunnelling between branches, on forces from r²SCAN+rVV10", "program": "The DFT code and phono3py 4.13, with our own scripts for the force constants", "known_error": "In our tests near 300 K, some in PBEsol, crystals that were too anharmonic for this method or had imaginary modes came out at 0.3 to 4 times the measured value."}, "notes": ["An element's sites are numbered in the order in which the structure lists them.", "The values leave out spin–orbit coupling.", "The remaining notes are on the crystal's structure and ground state.", "The gap in r²SCAN+rVV10 is typically 20 to 30% too narrow, by our tests."], "caution": "Some of these results are doubtful; see the notes after them.", "structure": {"cell": {"a": 7.061, "c": 9.54}, "sites": [["Ge", "6h", 0.0815, 0.29, 0.25], ["Sb", "4f", "1/3", "2/3", 0.5184], ["O", "6h", 0.2649, 0.1917, 0.25], ["O", "12i", 0.0976, 0.433, 0.0985]], "relaxed_in": "r²SCAN+rVV10", "starting_structure": "a measured one from the Crystallography Open Database"}, "values": {"conductivity_W_per_m_K": null}, "ground_state": {"method": "r²SCAN+rVV10", "program": "dft", "energy_above_hull_meV_per_atom": 54, "magnetic_order": "none"}, "notes_on_the_results": {"notes": ["The conductivity isn't settled, since the fitted force constants give imaginary phonons, among them one of 15i cm⁻¹ at M (in the Brillouin zone of P6_3/m), with 79% of its kinetic energy on O (68% on O2 and 11% on O1) and 16% on Sb, so the crystal may be unstable at 0 K in this method, though the error from the fit or the k-points can be as large in a soft mode.", "With the imaginary modes simply left out, phono3py gives 0.76 W/(m K) at 300 K, as a mean over directions, with principal values from 0.59 to 0.85. That is by relaxation times and tunnelling, and without four-phonon scattering. It may be far off, and counts as no value. In our test in DFT, five real crystals with modes of up to 110i cm⁻¹ came out at 0.3 to 1.9 times their measured conductivities.", "In its harmonic spectrum, by frozen waves, a mode at Γ or on the zone's boundary is too soft, beside the calculation's noise, to be sure of its frequency or that it's real."]}, "run_times": {"this_property": ["Drawing of randomly displaced supercells: 3 s on 4 vCPUs (AMD EPYC).", "r²SCAN+rVV10 single point, 50 runs: from 9 s (84 atoms, 2 k-points) to 46 s (140 atoms, 6 k-points) on 16 vCPUs (AMD EPYC), summing to 15 min.", "r²SCAN+rVV10 single point, 4 runs (84 atoms, 1 k-point): 18 to 21 s each on 4 vCPUs (AMD EPYC), summing to 78 s.", "r²SCAN DFPT permittivity and Born charges with their ground state (28 atoms, 48 k-points, further k-points of its own for the field's response): 24 s on 16 vCPUs (AMD EPYC).", "phono3py, harmonic phonons, after a fit of force constants to given forces (28 atoms, 245 q-points): 66 s on 16 vCPUs (AMD EPYC).", "phono3py, phonon Boltzmann transport by relaxation times with three-phonon scattering, after a fit of force constants to given forces (28 atoms, 245 q-points): 4.2 min on 16 vCPUs (AMD EPYC).", "Together these used 5.7 vCPU-hours."]}}